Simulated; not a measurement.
{"material": "Y5Si3", "space_group": "P6_3/mcm (193)", "method": "Plane-wave PAW DFT in our DFT code, on a perfect, fully ordered crystal, which may really be disordered, or stable only at another pressure or temperature. The main method, r²SCAN, relaxed it at 0 K within its space group, and searched its primitive cell for a lower electronic or magnetic state. Its Fermi surface is in r²SCAN, PBEsol, LAK (the meta-GGA of Lebeda, Aschebrock and Kümmel), HSE06 and r²SCAN with spin–orbit coupling, all from that structure and any moments, with no further search. Spin–orbit coupling is left out unless it's named. The interpolated bands were cut into sheets at a row of energies, for a thermal mean at 295 K, and Chambers's formula was summed over the electrons' semiclassical orbits on them, without magnetic breakdown. Except in any section on phonons, the scattering isn't calculated. Every state is assumed to have either the same mean free path λ or the same relaxation time, whose size then cancels from the weak-field Hall coefficient. In r²SCAN, PBEsol, LAK, HSE06 and r²SCAN with spin–orbit coupling the sheets are the program's coarser ones, since the run with the usual ones failed. The Hall tensors for assumed scattering in r²SCAN, PBEsol, LAK, HSE06 and r²SCAN with spin–orbit coupling, at 295 K, and any bands' parts of them, come instead from further runs, in which our own code summed the weak-field limit of Chambers's formula over the sheets' triangles, with no orbits. Those sheets were cut at the usual accuracy, though in PBEsol and r²SCAN with spin–orbit coupling without the program's optional refinement.", "definitions": "The Hall tensor R is that of E = (R B) × J, and is negative for electrons. Its mean is a third of its trace. The Hall density is 1/|eR|, from that mean, and counts the carriers only for a single round pocket. ρλ is the resistivity times an equal path, and its mean is that of the mean conductivity. The Hall mobility is the size of the mean R over the mean resistivity, so in an anisotropic metal it mixes directions. It's left out where the anisotropy is extreme, or puts it above the mobility for every choice of axes. The ballistic conductance is per area of the named plane. x lies along a, y in the plane of a and b, and z at right angles to both.", "tests": "Our tests, as shares of a Hall tensor's largest component (or of 0.5e-10 m³/C, if that is more), for assumed scattering: in the main method, finer meshes and sheets moved about 4,000 metals' tensors at 0 K by a median 0.3%, about one in 100 by over 10%, and the worst by 56%. Our own sum over the triangles stands in for the orbits where the usual sheets failed, where ρλ differs over tenfold between directions, or where the tensors at 0 and 295 K lie very far apart. In PBEsol, VASP with BoltzTraP2 repeated 131 cells of up to 8 atoms within a median 2.5% for equal paths and 5% for equal times, though a tenth were over about 20% off, and the worst 73%. The finer settings moved the mean transverse magnetoresistance at 100 T nm by a median 0.3% of itself and up to 20%, where it's over 0.001%. HSE06's k-mesh is twice as coarse as the others', and neither it nor the phonons' meshes were tested.", "lab_check": "Our Hall coefficients missed their lab check, which was fixed beforehand for equal paths. In 15 nonmagnetic compounds at room temperature, two of them silicides and none an aluminide, the main method's differed from the measured ones by a median 59%, with one sign wrong, and 5 of 14 elements' signs were wrong too. For equal times the compounds' differed by 57%, with no sign wrong. With the phonons' own scattering they differed by 39%, with no sign wrong, in the 14 that gave a value. Most of the measurements are of films or were read off figures, and three doubtful ones were left out. Other studies of three of our worst misses, which we looked for only afterwards, differ from those used by up to tenfold and lie nearer to ours, so these figures may overstate our errors up to twofold.", "series": ["The Si–Y system: Hall coefficients", "Crystals in P6_3/mcm with 6 Si and 4+6 X in the primitive cell: Hall coefficients", "Crystals in P6_3/mcm with 4+6 Y and 6 X in the primitive cell: Hall coefficients"], "doubts": ["Some of these results are doubtful; see the notes after them."], "with_the_phonons'_scattering": "Its phonons weren't calculated, so its stability is unchecked too.", "Hall_coefficient_at_295_K_for_assumed_scattering_1e-10_m3_C": {"r²SCAN": {"equal_mean_free_paths": {"field along a": -8.84, "field along c": -30.0, "mean": -15.9}, "equal_relaxation_times": {"field along a": -18.3, "field along c": -31.6, "mean": -22.7}}, "PBEsol": {"equal_mean_free_paths": {"field along a": -7.07, "field along c": -32.0, "mean": -15.4}, "equal_relaxation_times": {"field along a": -22.3, "field along c": -36.1, "mean": -26.9}}, "LAK": {"equal_mean_free_paths": {"field along a": -9.53, "field along c": -26.6, "mean": -15.2}, "equal_relaxation_times": {"field along a": -16.2, "field along c": -26.2, "mean": -19.6}}, "HSE06": {"equal_mean_free_paths": {"field along a": -8.47, "field along c": -26.0, "mean": -14.3}, "equal_relaxation_times": {"field along a": -12.4, "field along c": -26.1, "mean": -17.0}}, "r²SCAN with spin–orbit coupling": {"equal_mean_free_paths": {"field along a": -8.79, "field along c": -30.8, "mean": -16.1}, "equal_relaxation_times": {"field along a": -19.3, "field along c": -32.8, "mean": -23.8}}}, "its_mean_for_equal_paths": {"sign": "All 5 methods with a value have it negative, though they share that assumption.", "range_across_methods_1e-10_m3_C": 1.8, "as_percent_of_their_mean_size": 12.0}, "from_that_mean": {"r²SCAN": {"sign": "as of electrons", "Hall_density_1e22_per_cm3": 0.392, "Hall_density_per_atom": 0.0972, "Hall_mobility_for_each_nm_of_path_cm2_V_s": 3.83}, "PBEsol": {"sign": "as of electrons", "Hall_density_1e22_per_cm3": 0.406, "Hall_density_per_atom": 0.101, "Hall_mobility_for_each_nm_of_path_cm2_V_s": 3.94}, "LAK": {"sign": "as of electrons", "Hall_density_1e22_per_cm3": 0.41, "Hall_density_per_atom": 0.102, "Hall_mobility_for_each_nm_of_path_cm2_V_s": 3.61}, "HSE06": {"sign": "as of electrons", "Hall_density_1e22_per_cm3": 0.436, "Hall_density_per_atom": 0.108, "Hall_mobility_for_each_nm_of_path_cm2_V_s": 3.39}, "r²SCAN with spin–orbit coupling": {"sign": "as of electrons", "Hall_density_1e22_per_cm3": 0.387, "Hall_density_per_atom": 0.0959, "Hall_mobility_for_each_nm_of_path_cm2_V_s": 3.83}}, "by_band_in_r²SCAN_for_equal_paths": {"about": "The bands near the Fermi level, upwards in energy, but for those with next to no part. Two that a screw axis sticks together on a face of the zone count as one.", "bands": [{"percent_of_the_conductivity": 0.0, "part_of_the_mean_Hall_coefficient_1e-10_m3_C": 0.025}, {"percent_of_the_conductivity": 88.9, "part_of_the_mean_Hall_coefficient_1e-10_m3_C": -10.8}, {"percent_of_the_conductivity": 11.1, "part_of_the_mean_Hall_coefficient_1e-10_m3_C": -5.16}]}, "magnetoresistance": {"about": "The rise of the resistivity in a field, in % and to no finer than 0.001, for equal paths. It depends only on the field times the path. A mean is over fields and currents along x, y and z. These values have no lab check.", "transverse_mean": {"r²SCAN": {"100 T nm": 2.0, "1000 T nm": 36.0}, "PBEsol": {"100 T nm": 2.4, "1000 T nm": 40.0}, "LAK": {"100 T nm": 2.0, "1000 T nm": 38.0}, "HSE06": {"100 T nm": 2.1, "1000 T nm": 37.0}, "r²SCAN with spin–orbit coupling": {"100 T nm": 2.1, "1000 T nm": 37.0}}, "longitudinal_mean": {"r²SCAN": {"100 T nm": 0.73, "1000 T nm": 10.0}, "PBEsol": {"100 T nm": 0.97, "1000 T nm": 12.0}, "LAK": {"100 T nm": 0.73, "1000 T nm": 10.0}, "HSE06": {"100 T nm": 0.87, "1000 T nm": 11.0}, "r²SCAN with spin–orbit coupling": {"100 T nm": 0.72, "1000 T nm": 9.9}}, "in_r²SCAN_at_100_T_nm": {"field along x": {"current along x": 1.0, "current along y": 2.5, "current along z": 1.6}, "field along y": {"current along x": 2.5, "current along y": 1.1, "current along z": 1.6}, "field along z": {"current along x": 1.8, "current along y": 1.8, "current along z": 0.11}}}, "Fermi_surface": {"r²SCAN": {"rho_lambda_1e-16_ohm_m2": {"along a": 47.2, "along c": 33.6, "mean": 41.6}, "mean_speed_1e5_m_s": 2.49, "ballistic_conductance_1e15_S_m2": {"(0001)": 0.199, "(10-10)": 0.162, "(11-20)": 0.161, "(10-11)": 0.193}}, "PBEsol": {"rho_lambda_1e-16_ohm_m2": {"along a": 42.5, "along c": 33.5, "mean": 39.0}, "mean_speed_1e5_m_s": 2.44, "ballistic_conductance_1e15_S_m2": {"(0001)": 0.204, "(10-10)": 0.178, "(11-20)": 0.177, "(10-11)": 0.202}}, "LAK": {"rho_lambda_1e-16_ohm_m2": {"along a": 47.9, "along c": 34.0, "mean": 42.1}, "mean_speed_1e5_m_s": 2.45, "ballistic_conductance_1e15_S_m2": {"(0001)": 0.197, "(10-10)": 0.159, "(11-20)": 0.159, "(10-11)": 0.191}}, "HSE06": {"rho_lambda_1e-16_ohm_m2": {"along a": 48.9, "along c": 33.1, "mean": 42.2}, "mean_speed_1e5_m_s": 2.83, "ballistic_conductance_1e15_S_m2": {"(0001)": 0.2, "(10-10)": 0.157, "(11-20)": 0.157, "(10-11)": 0.192}}, "r²SCAN with spin–orbit coupling": {"rho_lambda_1e-16_ohm_m2": {"along a": 47.6, "along c": 34.1, "mean": 42.1}, "mean_speed_1e5_m_s": 2.46, "ballistic_conductance_1e15_S_m2": {"(0001)": 0.197, "(10-10)": 0.161, "(11-20)": 0.16, "(10-11)": 0.191}}}, "at_0_K": {"Hall_coefficient_1e-10_m3_C": {"r²SCAN": {"equal_mean_free_paths": {"field along a": -5.09, "field along c": -38.2, "mean": -16.1}, "equal_relaxation_times": {"field along a": -10.7, "field along c": -39.1, "mean": -20.2}}, "LAK": {"equal_mean_free_paths": {"field along a": -5.9, "field along c": -34.5, "mean": -15.4}, "equal_relaxation_times": {"field along a": -7.12, "field along c": -33.7, "mean": -16.0}}, "HSE06": {"equal_mean_free_paths": {"field along a": -6.38, "field along c": -35.1, "mean": -16.0}, "equal_relaxation_times": {"field along a": -6.7, "field along c": -31.6, "mean": -15.0}}, "r²SCAN with spin–orbit coupling": {"equal_mean_free_paths": {"field along a": -4.86, "field along c": -38.4, "mean": -16.0}, "equal_relaxation_times": {"field along a": -13.4, "field along c": -39.9, "mean": -22.2}}}, "largest_change_of_a_component_with_finer_meshes_and_sheets_in_r²SCAN": {"equal_mean_free_paths": {"1e-10_m3_C": 0.12, "percent_of_the_largest_component": 0.3}, "equal_relaxation_times": {"1e-10_m3_C": 0.12, "percent_of_the_largest_component": 0.3}}}, "copper_calculated_likewise": {"Hall_coefficient_at_295_K_1e-10_m3_C": {"with_the_phonons'_scattering": {"r²SCAN": -0.399, "PBEsol": -0.389, "RPBE": -0.477}, "equal_mean_free_paths": {"r²SCAN": -0.357, "PBEsol": -0.358, "LAK": -0.35, "HSE06": -0.375}, "equal_relaxation_times": {"r²SCAN": -0.452, "PBEsol": -0.453, "LAK": -0.444, "HSE06": -0.472}}, "transverse_magnetoresistance_at_100_T_nm_percent": {"r²SCAN": 0.027, "PBEsol": 0.027, "LAK": 0.027, "HSE06": 0.028}}, "structure_in_r²SCAN": {"conventional_cell": {"lengths_A": [8.4551, 8.4551, 6.3999], "angles_deg": [90.0, 90.0, 120.0]}, "primitive_vectors_A": [[8.4551, 0.0, 0.0], [-4.2276, 7.3224, 0.0], [0.0, 0.0, 6.3999]], "fractional_sites": [["Y", 0.3333, 0.6667, 0.0], ["Y", 0.6667, 0.3333, 0.5], ["Y", 0.6667, 0.3333, 0.0], ["Y", 0.3333, 0.6667, 0.5], ["Y", 0.2438, 0.0, 0.25], ["Y", 0.0, 0.2438, 0.25], ["Y", 0.7562, 0.7562, 0.25], ["Y", 0.7562, 0.0, 0.75], ["Y", 0.0, 0.7562, 0.75], ["Y", 0.2438, 0.2438, 0.75], ["Si", 0.6062, 0.0, 0.25], ["Si", 0.0, 0.6062, 0.25], ["Si", 0.3938, 0.3938, 0.25], ["Si", 0.3938, 0.0, 0.75], ["Si", 0.0, 0.3938, 0.75], ["Si", 0.6062, 0.6062, 0.75]]}, "notes_on_the_results": {"doubts": ["In HSE06 the program warned of a possible lower state, with a gap or unpaired spins, though true metals can get that warning too. None was searched for."]}, "run_times": ["r²SCAN relaxation of the crystal, with a search for lower electronic states, in our DFT code (16 atoms): 347 s on 32 vCPUs (Intel Xeon).", "r²SCAN Fermi sheets at 295 K, with their orbits in a magnetic field, in our DFT code, in which at least one calculation stopped for want of memory: 135 s on 16 vCPUs (Intel Xeon).", "r²SCAN Fermi sheets at 295 K, with their orbits in a magnetic field, in our DFT code (16 atoms): 45 s on 16 vCPUs (AMD EPYC).", "r²SCAN Fermi sheets at 0 K, with their orbits in a magnetic field, in our DFT code, 2 runs (16 atoms): 46 to 68 s each on 16 vCPUs (Intel Xeon).", "PBEsol Fermi sheets at 295 K, with their orbits in a magnetic field, in our DFT code, in which at least one calculation stopped for want of memory: 95 s on 16 vCPUs (Intel Xeon).", "PBEsol Fermi sheets at 295 K, with their orbits in a magnetic field, in our DFT code (16 atoms): 197 s on 16 vCPUs (Intel Xeon).", "LAK Fermi sheets at 295 K, with their orbits in a magnetic field, in our DFT code, in which at least one calculation stopped for want of memory: 127 s on 16 vCPUs (Intel Xeon).", "LAK Fermi sheets at 295 K, with their orbits in a magnetic field, in our DFT code (16 atoms): 37 s on 16 vCPUs (Intel Xeon).", "LAK Fermi sheets at 0 K, with their orbits in a magnetic field, in our DFT code (16 atoms): 32 s on 16 vCPUs (Intel Xeon).", "HSE06 Fermi sheets at 295 K, with their orbits in a magnetic field, in our DFT code, in which at least one calculation stopped for want of memory: 192 s on 16 vCPUs (Intel Xeon).", "HSE06 Fermi sheets at 295 K, with their orbits in a magnetic field, in our DFT code (16 atoms): 150 s on 16 vCPUs (Intel Xeon).", "HSE06 Fermi sheets at 0 K, with their orbits in a magnetic field, in our DFT code (16 atoms): 71 s on 16 vCPUs (Intel Xeon).", "r²SCAN with spin–orbit coupling Fermi sheets at 295 K, with their orbits in a magnetic field, in our DFT code, in which at least one calculation stopped for want of memory: 368 s on 16 vCPUs (Intel Xeon).", "r²SCAN with spin–orbit coupling Fermi sheets at 295 K, with their orbits in a magnetic field, in our DFT code (16 atoms): 71 s on 16 vCPUs (AMD EPYC).", "r²SCAN with spin–orbit coupling Fermi sheets at 0 K, with their orbits in a magnetic field, in our DFT code (16 atoms): 487 s on 16 vCPUs (Intel Xeon).", "r²SCAN Fermi sheets at 295 K, for the sum over their triangles, in our DFT code (16 atoms): 100 s on 16 vCPUs (AMD EPYC).", "PBEsol Fermi sheets at 295 K, for the sum over their triangles, in our DFT code (16 atoms): 90 s on 16 vCPUs (Intel Xeon).", "LAK Fermi sheets at 295 K, for the sum over their triangles, in our DFT code (16 atoms): 179 s on 16 vCPUs (Intel Xeon).", "HSE06 Fermi sheets at 295 K, for the sum over their triangles, in our DFT code, 2 runs (16 atoms): 71 to 406 s each on 16 vCPUs (AMD EPYC, Intel Xeon).", "r²SCAN with spin–orbit coupling Fermi sheets at 295 K, for the sum over their triangles, in our DFT code (16 atoms): 145 s on 16 vCPUs (Intel Xeon)."]}